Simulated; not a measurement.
{"formula": "TiWMoCr", "space_group": "F-43m", "property": "magnetic ground state among collinear orders", "method": {"name": "r²SCAN", "program": "dft", "known_error": "On metals of V to Ni other than oxides and halides in our tests, it told rightly whether a magnet has a net moment or is an antiferromagnet in 82 of 96, made strong magnets' net moments 14% too large on average, and gave moments to 13 of 22 that have no magnetic order. Its competing phases and elements may have used any of our builds. Put on one zero, their energies agreed within 0.13 meV per atom in nine of ten, but about one magnetic run in fifty ended in another state."}, "notes": ["The moments are spins alone, and a site's is that within a sphere whose radius is about 0.4 of its atom's shortest bond.", "The values with spin–orbit coupling rest on a further run, with no atom moved and the spins started along c. All the others leave it out.", "r²SCAN puts the magnetic metals Cr, Fe and Co too low in energy beside many of their compounds, so one that has been made can seem unstable, most of all where that element is among its competing phases.", "Plain r²SCAN's moments in the antiferromagnetic metals that we tested were about right where the measured ones are large, but 1 to 2 μB too high where those are about 2 μB or less. Plain r²SCAN also gives moments, small or large, to many metals that have no magnetic order."], "caution": "Some of these results are doubtful; see the notes after them.", "values": {"magnetic_order": "antiferromagnetic", "kind_of_order_is_decided_in_this_method": true, "net_moment_μB_per_formula_unit": 0.0, "site_moments_μB": {"Ti": [0.21, -0.21, 0.0], "W": [0.4, -0.4, 0.0], "Mo": [0.14, -0.14], "Cr": [1.77, -1.77]}, "with_spin_orbit": {"sizes_of_spin_moments_μB": {"Ti": {"from": 0.0, "to": 0.21}, "W": {"from": 0.0, "to": 0.39}, "Cr": 1.76}}, "without_it_on_the_same_k_points": {"sizes_of_spin_moments_μB": {"Ti": {"from": 0.0, "to": 0.21}, "W": {"from": 0.0, "to": 0.4}, "Cr": 1.76}}, "list_of_orders": [{"order": "the ground state's order (spins opposed in 1/3 of the Cr–Cr pairs at 4.39 Å and 1/3 at 6.22 Å)", "energy_meV_per_magnetic_atom": -17.7}, {"order": "spins opposed in 2/3 of the Cr–Cr pairs at 4.39 Å and none at 6.22 Å", "energy_meV_per_magnetic_atom": -0.3}, {"order": "parallel spins", "energy_meV_per_magnetic_atom": 0}, {"order": "spins opposed in 2/3 of the Cr–Cr pairs at 4.39 Å and 1/3 at 6.22 Å", "energy_meV_per_magnetic_atom": 23}]}, "structure": {"cell": {"a": 6.208}, "sites": [["Ti", "4a", 0, 0, 0], ["W", "4b", 0.5, 0.5, 0.5], ["Mo", "4c", 0.25, 0.25, 0.25], ["Cr", "4d", 0.75, 0.75, 0.75]], "relaxed_in": "r²SCAN", "starting_structure": "a calculated one from the Alexandria database"}, "ground_state": {"method": "r²SCAN", "program": "dft", "energy_above_hull_meV_per_atom": 102}, "notes_on_the_results": {"notes": ["By their coarse meshes of k-points, the list's energies can be several meV off.", "Spins are opposed in 1/3 of the Cr–Cr pairs at 4.39 Å and in 1/3 at 6.21 Å. The spins form (100) layers 3.1 Å apart, two up and two down.", "This is the lowest state found from ten collinear starts. The list's distances and energies, per Cr, are from rougher runs with fewer k-points, on the structure relaxed from parallel spins. With the two compared states relaxed and with the full k-points, this state lies 27 meV per Cr below parallel spins. The list leaves out further states, from +25 up."]}}